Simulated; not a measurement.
{"formula": "RbCO2N4", "space_group": "C2/c", "property": "electronic permittivity and Born charges", "method": {"name": "HSE06 perturbation theory, with the ions held, on the structure from r²SCAN", "program": "dft", "known_error": "In our tests of HSE06 on 19 crystals without moments, the electronic permittivity was typically 2% from the measured one, and at worst 35% too low."}, "notes": ["The indices and the reflectance, at normal incidence, hold well below the gap and above the vibrations, and the polarisability is by Clausius and Mossotti's relation. A single permittivity is a mean over directions, and the single index and the reflectance follow from the mean electronic permittivity. The principal indices are listed lowest first, and the birefringence is their spread.", "Tensors have x along a and y in the plane of a and b, and a Born tensor is that of the atom at its site's listed position, with a row for each direction of the field. An element's sites are numbered in the structure's order.", "The structure's stability wasn't tested in HSE06.", "The remaining notes are on the crystal's structure and ground state.", "The gap in r²SCAN is typically 20 to 30% too narrow, by our tests."], "structure": {"cell": {"a": 9.128, "b": 11.574, "c": 9.222, "beta": 110.91}, "sites": [["Rb", "4e", 0, 0.043, 0.25], ["Rb", "4e", 0, 0.4545, 0.25], ["C", "8f", 0.0996, 0.233, 0.9559], ["O", "8f", 0.1415, 0.3823, 0.584], ["O", "8f", 0.1974, 0.2565, 0.3076], ["N", "8f", 0.0542, 0.1995, 0.5959], ["N", "8f", 0.1513, 0.3395, 0.9378], ["N", "8f", 0.1652, 0.2786, 0.624], ["N", "8f", 0.1976, 0.1437, 0.0178]], "relaxed_in": "r²SCAN", "starting_structure": "a measured one from the Crystallography Open Database"}, "values": {"electronic_permittivity": 2.91, "refractive_index": 1.71, "principal_refractive_indices": [1.436, 1.586, 2.038], "birefringence": 0.602, "reflectance_below_the_gap": 0.068, "electronic_polarisability_Å3_per_formula_unit": 10.6, "electronic_permittivity_tensor": [[3.87, 0, 0.72], [0, 2.52, 0], [0.72, 0, 2.35]], "born_charges_e": [{"site": "Rb1", "mean": 1.35, "tensor": [[1.39, 0, 0.1], [0, 1.5, 0], [0.03, 0, 1.16]]}, {"site": "Rb2", "mean": 1.35, "tensor": [[1.16, 0, -0.02], [0, 1.64, 0], [0.12, 0, 1.26]]}, {"site": "C", "mean": 1.13, "tensor": [[2.8, 0.59, 1.07], [-0.06, -0.47, 0.21], [0.77, 0.57, 1.04]]}, {"site": "O1", "mean": -1.04, "tensor": [[-0.81, -1.06, -0.02], [-0.06, -1.72, 0.34], [-0.16, -0.04, -0.58]]}, {"site": "O2", "mean": -1.48, "tensor": [[-2.74, 0.46, -0.98], [0.2, -0.71, 0.2], [-0.98, 0.24, -1.0]]}, {"site": "N1", "mean": -1.61, "tensor": [[-3.11, -0.87, -1.35], [-0.46, -0.77, -0.13], [-0.92, -0.25, -0.97]]}, {"site": "N2", "mean": -0.31, "tensor": [[-0.63, -0.83, 0.06], [0.67, 0.09, 0.13], [-0.39, -0.5, -0.39]]}, {"site": "N3", "mean": 2.34, "tensor": [[3.84, 1.85, 1.51], [0.29, 2.1, -0.38], [1.43, 0.18, 1.08]]}, {"site": "N4", "mean": -0.38, "tensor": [[-0.63, 0.6, -0.33], [-0.68, -0.1, -0.34], [0.16, 0.15, -0.4]]}]}, "ground_state": {"method": "r²SCAN", "program": "dft", "energy_above_hull_meV_per_atom": 682, "magnetic_order": "none"}, "run_times": {"this_property": ["HSE06 single point (32 atoms, 12 k-points): 21 s on 16 vCPUs (Intel Xeon).", "HSE06 DFPT permittivity and Born charges with their ground state (32 atoms, 12 k-points, further k-points of its own for the field's response): 3.3 min on 32 vCPUs (Intel Xeon).", "Together these used 1.9 vCPU-hours."]}}